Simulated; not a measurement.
{"formula": "Sc2Mn2Zn15", "space_group": "R-3m", "property": "Bader charges", "method": {"name": "r²SCAN, with Bader's analysis of the density", "program": "our DFT code", "known_error": "In our tests on over 100 crystals, our DFT code's and VASP's mean charges of an element differed by 0.01 e in the median, and by about 0.3 e at most, in perchlorates, where our DFT code's match a calculation with all the electrons."}, "notes": ["Sites are numbered by element in the order of the structure's list, and are given only where an element's atoms differ by 0.05 e or more.", "A Bader charge is not an oxidation state: in a salt it's usually smaller, and in an alloy it also counts how the atoms share the space.", "Our own script averages the atoms' charges, and gives any maximum of the density on a bond between two like atoms of a non-metal or metalloid to those atoms.", "Electrons between the atoms, as in an electride, count as an atom's unless the density has a maximum there.", "The remaining notes are on the crystal's structure and ground state.", "r²SCAN can give a metal moments that are too large, or that the real one lacks, and can choose the wrong order."], "structure": {"cell": {"a": 8.76, "c": 12.883}, "sites": [["Sc", "6c", 0, 0, 0.3384], ["Mn", "6c", 0, 0, 0.098], ["Zn", "9d", 0.5, 0, 0.5], ["Zn", "18f", 0.2962, 0, 0], ["Zn", "18h", 0.1627, 0.8373, 0.4827]], "relaxed_in": "r²SCAN", "starting_structure": "a calculated one from the Alexandria database"}, "values": {"mean_charges_e": {"Sc": 1.53, "Mn": 0.31, "Zn": -0.25}, "charges_of_unlike_sites_e": {"Zn1": -0.28, "Zn2": -0.21, "Zn3": -0.27}, "mean_basin_volumes_Å3": {"Sc": 13.0, "Mn": 14.2, "Zn": 15.4}}, "ground_state": {"method": "r²SCAN", "program": "our DFT code", "energy_above_hull_meV_per_atom": 25, "magnetic_order": "antiferromagnetic"}, "run_times": {"this_property": ["Our DFT code, r²SCAN single point with Bader charges (38 atoms, 196 k-points, spin-polarised): 4.8 min on 16 vCPUs (Intel Xeon)."]}}